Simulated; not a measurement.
{"title": "Selective deposition: RuO₄ [ruthenium tetroxide] on a layer of the inhibitor SiMe₂(nBu)(NMe₂) [butyl(dimethylamino)dimethylsilane] on bare Ru(0001)", "layer": {"each_molecule_binds_by": "SiMe₂(nBu)(NMe₂) → SiC₈H₂₀N* + ½ H₂", "molecules_in_the_full_cell": 3, "molecules_per_nm2": 1.9, "note": "The layer is taken as given here, whether or not it would form and last at a process's temperature."}, "notation": "A star marks what is bound to the surface, and an inhibitor's group is written as its formula in square brackets.", "series": [{"series": "Selective deposition: RuO₄ [ruthenium tetroxide] on a layer of SiMe₂(nBu)(NMe₂) [butyl(dimethylamino)dimethylsilane] on each surface", "what_changes": "the surface"}, {"series": "Selective deposition: each precursor on a layer of SiMe₂(nBu)(NMe₂) [butyl(dimethylamino)dimethylsilane] on bare Ru(0001)", "what_changes": "the precursor"}, {"series": "Selective deposition: RuO₄ [ruthenium tetroxide] on a layer of each inhibitor on bare Ru(0001)", "what_changes": "the inhibitor"}], "method": {"slab": "The slab was cut from the bulk crystal, with 4 atomic layers. The lowest 2 are held at the bulk's places. Its pattern was then repeated in a wider cell. Learned potentials proposed the layer's packing. For this record DFT relaxed all but the 50 held atoms of the slab's 190 (Ru₁₀₀Si₃C₂₄H₆₀N₃), in a periodic cell of 13.49 by 13.49 Å at 120° (1.57 nm²) that is 27.5 Å high. Those atoms and that height are the full layer's.", "dft": "Plane-wave PAW DFT, with a cutoff of 540 eV (around which the plane waves fade out), a 2×2 mesh of k-points shifted from Γ by 0.5 and 0.5 of a step, Gaussian smearing of 0.2 eV and a dipole correction. Each gas is one molecule in a box, at the same cutoff. Structures were converged on r²SCAN+rVV10's own forces, to 0.05 eV/Å, or at worst 0.1, unless a doubt says otherwise, by our optimiser, in which a learned potential only chooses the next point. Each energy is then a single point with a search for lower electronic states, magnetic ones included. The values in optB88-vdW and rev-vdW-DF2 are such single points on r²SCAN+rVV10's structures, and not those methods' own minima or saddles.", "search": "The structures were proposed by the potential PET-MAD (PET-MAD-S 1.6, learned from r²SCAN without spin), with D3(BJ) added. For binding, the whole precursor was dropped on the layer from up to 32 starts, and the lowest were briefly annealed with the layer. A reaction's own start counts as bound too, unless the potential's way in to it has a hump that would hinder it. A lower start behind such a hump is noted, or listed as a reaction if it binds by over 1.8 eV. Each search's energies count from the lowest, in DFT, of a few forms of the layer alone, among them any lower one that it had itself made. These reactions were searched, unless a note says otherwise: the sort that is fastest on the clean face and up to two others, at the roomiest places that the layer leaves, and the likeliest of a few sorts of attack on the inhibitor. For each, the precursor was lowered into the layer from up to 32 starts, held with its bonds half made, and annealed. The lowest structures were climbed to saddles, or scanned along those bonds. Where the top was low, the precursor was also drawn back out by stages, to look for a higher point on its way in. DFT then converged the best path's top and its products, but didn't follow the path between them. A saddle has a negative curvature in DFT along the reacting bonds, and may have soft unstable motions besides. Where none was reached, the top is a structure that springs held, without the springs' energy, which can lie above or below the true saddle. Where the way in has a top too, the values are for the one whose free energy at 500 K is estimated to be higher, and each rate takes whichever is higher by its own method and temperature. A second learned potential also annealed some of the best structures, and its structure is used where DFT found that clearly lower. A lower pose or path, or another reaction altogether, may exist.", "warnings": "The optimiser's points go through the program's interface for dynamics, which can warn of a trajectory's energy whenever the search jumps to an unrelated structure. A real change of electronic state at a given structure shows against its single point, and is then listed as a doubt.", "states": "All of these are r²SCAN+rVV10's, unless a key names another method. An atom's number is its place in the cell, and a bonded neighbour is any atom within about 1.3 times the sum of the covalent radii, which at a saddle can be a mere contact. Energies count from the surface before the step, with any arriving gas far away. Atoms' moments are Hirshfeld's. The dipole is the whole cell's, and is positive where its positive end is on top. The room above a site is the mean distance to the inhibitors' nearest heavy atom from points 1.5, 3 and 4.5 Å above it, each counted up to 6 Å. Positions are those of the precursor and the atoms that hold it, with the vacuum along +z.", "rates": "Rates are by transition-state theory, from each named method's energies on r²SCAN+rVV10's structures, with a value for each temperature. The spread is the range of the methods' logarithms. rev-vdW-DF2 and optB88-vdW are close kin, so their agreement shows little. Gases are ideal, with their translation, rigid rotation, symmetry number and spin. Vibrations from the clean face are r²SCAN+rVV10's harmonic ones for the same sort of state without the inhibitor, so they leave out any entropy that crowding takes. Estimated vibrations come from a rule of ours, which turns a gas's rigid motions into soft vibrations and is fitted to calculated ones, so their prefactors are only typical ones. On 919 calculated states, most of them outside that fit, it misses the free energy's thermal part by 12% on average (about 13-fold in a rate at 280 °C), and by far more with bulky ligands, so it's shifted to match a like calculated state where there is one. Every site is taken to cover 0.2 nm², to match the calculated one, to ignore its neighbours and to trap each molecule that strikes it while it's empty. Desorption follows from that by detailed balance. “At once” marks a constant over kT/h, about 10¹³ s⁻¹, where this theory fails and no spread is given. A reaction's rate is how fast an unreacted site is converted for good, if that were its only reaction. A product can fall back until its by-product leaves, or until a further step uses it up, which is assumed to take a second. Only the time that a site spends unreacted is counted, so a rate can exceed that step's. The rate includes the wait for a molecule, so it can't exceed the collisions, and methods that all reach that limit may still differ on the barrier. Tunnelling, other conformers and a weakly bound molecule's free gliding are left out, so the spread isn't the whole error. These are single steps on an ideal face, and not rates of growth."}, "known_errors": ["This method's transition states missed our check against measurements: r²SCAN+rVV10 put 18 of 19, mostly of small molecules on silicon and metals, lower against the gas than experiments do, and was off by 0.38 eV on average (76% of their mean size, or 3.7 decades in a rate at 250 °C), and rev-vdW-DF2 by 0.30 eV (59%). A second check judged r²SCAN+rVV10's mean errors by pass marks that we fixed beforehand. Its measurements are mostly of small molecules, and its desorptions mostly of weakly bound ones, near 200 K. The 55 free-energy barriers to desorption from metals were 22% off, mostly too high, which passes, but is no better than guessing one value for all (rev-vdW-DF2 was 30% off, mostly too low, and misses). Without Au and Ag r²SCAN+rVV10's error is 32%, which would miss. The 31 on bare oxides and graphite were 18% off, which passes (rev-vdW-DF2 was 29% off, and misses). The 20 prefactors of desorption were 1.5 decades off, mostly too high, which only just passes, but is no better than guessing one value for all. The 16 free-energy barriers to a first reaction on metals were 26% off, mostly too low, which misses (rev-vdW-DF2 was 26% off, mostly too low, and misses). The 14 free-energy barriers to a layer's decomposition on metals were 51% off, mostly too high, which misses, and is no better than guessing one value for all (rev-vdW-DF2 was 50% off, and misses). The worst was four times too high, in a perfect layer that left its fragments no free site, and 3 more layers gave no value. The 10 chances that a precursor reacts at a collision were 4.2 decades off, too high in 8, which misses, and is no better than guessing one value for all (rev-vdW-DF2 was 4.0 decades off, too high in 8, and misses). About half of those references are our estimates from the dose that saturates a face, whereas the calculation is for its best site. The 12 chances that H₂ or CH₄ reacts at a collision with a metal were 1.6 decades off, too high in 12, which passes (rev-vdW-DF2 was 1.0 decades off, too high in 10, and passes). The 43 full layers' densities were 27% off, which misses. On metals the outcome was right for 42 of 43 molecules that react on heating, and 18 of 27 that leave whole, which misses. Another 5 of its slowest cases hadn't ended. No rate was checked for a precursor of Mo, Ru or Hf, on a native oxide, or for any precursor on a layer.", "The layer is one packing in a small periodic cell, on an ideal slab, and a missing molecule repeats in every cell. A real layer has a range of gaps, and boundaries and dirt, and can spread aside to make room. A co-reactant can also change it, as by hydrolysing a silane's remaining ligands. So these numbers don't say whether a real film grows. No barrier in a layer has been checked against a measurement.", "Forty cases on layers were searched again, from another seed and with twice the effort. In r²SCAN+rVV10, 76 bound states moved by 0.06 eV on average (5% of the binding), and three were lower by 0.2 to 0.9 eV. 126 reactions' tops moved by 0.15 eV (13% of their mean distance from the gas's level): 12 were lower by 0.2 to 1.3 eV, and 14 higher by 0.2 to 1.0. So the fastest rate at 250 °C moved over a hundredfold on 17 of 75 faces. Both searches share their potentials and their rules for sites, and can miss the same path.", "Outside the rates, energies are electronic ones, extrapolated to no smearing, with no zero-point, thermal or entropy terms and no spin–orbit coupling. They hold for this slab and coverage, and the slab's size wasn't varied for this case.", "These are calculated steps on ideal slabs, and no forecast of whether or where a film grows, even where the methods agree. A rule that we built on such steps called 22 of 50 published cases of selective deposition rightly (44%), where always saying “no selectivity” gets 25."], "on_the_full_layer": {"the_layer_alone": {"room_above_the_roomiest_site_Å": 2.6, "work_function_eV": 3.06, "dipole_e_Å": 1.83}, "binding": {"notes_on_the_results": {"doubts": ["No sound bound state of the whole precursor was found, but a pose reacted as DFT relaxed it."]}}, "reactions": [{"sort": "scission of its Ru–O bond", "equation": "RuO₄ → RuO₃* + O*"}, {"sort": "the reaction of a pose as DFT relaxed it", "equation": "RuO₄ → its products* (Ru–O parted)", "outcome": "A pose that the learned potential had reached from the gas, with springs keeping the precursor whole, reacted as DFT relaxed it. No barrier before that pose was searched for.", "doubts": ["Some of these results are doubtful; see the notes after them."], "values": [{"quantity": "reaction energy with all the products on the surface, from the layer and the gas apart", "eV": {"r²SCAN+rVV10": -5.55, "optB88-vdW": -4.87, "rev-vdW-DF2": -4.77}, "agreement": "The slab's 3 methods with dispersion agree on the sign, and span 0.78 eV, or 14% of r²SCAN+rVV10's value."}], "states": [{"state": "the products on the surface", "energy_eV": -5.55, "height_of_its_Ru_above_the_undisturbed_layer's_highest_heavy_atom_Å": -4.8, "bonded_neighbours_Å": {"Ru191": "O194 1.70, O193 1.82, O195 1.84, Ru86 2.62, Ru81 2.74, Ru82 2.76"}, "bader_charges_e": {"Ru191": 1.37}, "work_function_eV": 3.51, "dipole_e_Å": 1.42}], "notes_on_the_results": {"doubts": ["The search moved inhibitors by up to 1.9 Å across the face, and the energies include that. No barrier to those moves was calculated, so the layer may block more than this shows."]}}], "not_searched": ["No further reaction was searched, since in the learned potential the precursor reacts freely with the face itself."], "rates": {"celsius": [150, 250, 350], "gas_pressure_Pa": 10, "log10_collisions_with_a_site_per_second": [4.3, 4.3, 4.2], "reactions": [{"equation": "RuO₄ → RuO₃* + O*"}, {"equation": "RuO₄ → its products* (Ru–O parted)", "note": "No barrier was found on the path to its product, so its rate is an upper limit.", "vibrations": "estimated", "log10_rate_per_site_per_second_if_it_were_the_only_reaction": {"r²SCAN+rVV10": [4.3, 4.3, 4.2], "rev-vdW-DF2": [4.3, 4.3, 4.2], "optB88-vdW": [4.3, 4.3, 4.2], "spread": [0.0, 0.0, 0.0]}}]}}, "on_the_layer_with_one_molecule_missing": {"the_layer_alone": {"room_above_the_roomiest_site_Å": 4.0, "work_function_eV": 3.41, "dipole_e_Å": 1.54}, "binding": {"notes_on_the_results": {"doubts": ["No sound bound state of the whole precursor was found, but a pose reacted as DFT relaxed it."]}}, "reactions": [{"sort": "scission of its Ru–O bond", "equation": "RuO₄ → RuO₃* + O*"}, {"sort": "the reaction of a pose as DFT relaxed it", "equation": "RuO₄ → its products* (Ru–O parted)", "outcome": "A pose that the learned potential had reached from the gas, with springs keeping the precursor whole, reacted as DFT relaxed it. No barrier before that pose was searched for.", "values": [{"quantity": "reaction energy with all the products on the surface, from the layer and the gas apart", "eV": {"r²SCAN+rVV10": -6.5, "optB88-vdW": -5.8, "rev-vdW-DF2": -5.72}, "agreement": "The slab's 3 methods with dispersion agree on the sign, and span 0.78 eV, or 12% of r²SCAN+rVV10's value."}], "states": [{"state": "the products on the surface", "energy_eV": -6.5, "height_of_its_Ru_above_the_undisturbed_layer's_highest_heavy_atom_Å": -4.7, "bonded_neighbours_Å": {"Ru161": "O163 1.70, O165 1.83, O164 1.83, Ru87 2.61, Ru91 2.67, Ru86 2.87"}, "bader_charges_e": {"Ru161": 1.42}, "work_function_eV": 3.79, "dipole_e_Å": 1.19}]}], "not_searched": ["No further reaction was searched, since in the learned potential the precursor reacts freely with the face itself."], "rates": {"celsius": [150, 250, 350], "gas_pressure_Pa": 10, "log10_collisions_with_a_site_per_second": [4.3, 4.3, 4.2], "reactions": [{"equation": "RuO₄ → RuO₃* + O*"}, {"equation": "RuO₄ → its products* (Ru–O parted)", "note": "No barrier was found on the path to its product, so its rate is an upper limit.", "vibrations": "estimated", "log10_rate_per_site_per_second_if_it_were_the_only_reaction": {"r²SCAN+rVV10": [4.3, 4.3, 4.2], "rev-vdW-DF2": [4.3, 4.3, 4.2], "optB88-vdW": [4.3, 4.3, 4.2], "spread": [0.0, 0.0, 0.0]}}]}}, "run_times": ["annealing of the layer with the learned potential PET-MAD and D3(BJ), 2 runs (160 to 190 atoms): 966 to 1,279 s each on 16 vCPUs (AMD EPYC, Intel Xeon).", "search for the precursor's poses on the layer with the learned potential PET-MAD and D3(BJ), 2 runs (165 to 195 atoms): 898 to 1,142 s each on 16 vCPUs (AMD EPYC).", "search for the precursor's reaction in the layer with the learned potential PET-MAD and D3(BJ), 2 runs (165 to 195 atoms): 3,798 to 4,104 s each on 16 vCPUs (AMD EPYC).", "r²SCAN+rVV10 relaxation of a molecule in the DFT code, with the learned potential PET-MAD choosing the steps (5 atoms): 27 s on 8 vCPUs (AMD EPYC).", "r²SCAN+rVV10 single point of a molecule in the DFT code, with a search for lower electronic states (5 atoms): 35 s on 8 vCPUs (AMD EPYC).", "r²SCAN+rVV10 relaxation, with the learned potential PET-MAD choosing the steps, 13 runs (160 to 195 atoms): 124 to 4,018 s each on 16 vCPUs (AMD EPYC, Intel Xeon).", "r²SCAN+rVV10 single point, with a search for lower electronic states, 8 runs (160 to 195 atoms): 1,788 to 5,892 s each on 16 vCPUs (AMD EPYC, Intel Xeon).", "r²SCAN+rVV10 search for a saddle in the DFT code, with the learned potential PET-MAD choosing the steps, 4 runs (165 to 195 atoms): 2,592 to 3,540 s each on 16 vCPUs (AMD EPYC, Intel Xeon).", "anneals by molecular dynamics, and relaxations with a learned potential, and not DFT, 2 runs (165 to 195 atoms): 159 to 183 s each on one shared H100.", "rev-vdW-DF2 single point, with a search for lower electronic states, 5 runs (160 to 195 atoms): 745 to 3,260 s each on 16 vCPUs (AMD EPYC, Intel Xeon).", "optB88-vdW single point, with a search for lower electronic states, 5 runs (160 to 195 atoms): 992 to 2,779 s each on 16 vCPUs (AMD EPYC, Intel Xeon).", "rev-vdW-DF2 single point of a molecule in the DFT code, with a search for lower electronic states (5 atoms): 14 s on 8 vCPUs (AMD EPYC).", "optB88-vdW single point of a molecule in the DFT code, with a search for lower electronic states (5 atoms): 13 s on 8 vCPUs (AMD EPYC).", "rev-vdW-DF2 single point, with a search for lower electronic states, 3 runs (165 to 195 atoms): 390 to 543 s each on 32 vCPUs (AMD EPYC).", "optB88-vdW single point, with a search for lower electronic states, 3 runs (165 to 195 atoms): 745 to 2,101 s each on 32 vCPUs (Intel Xeon).", "r²SCAN+rVV10 relaxation, with the learned potential PET-MAD choosing the steps (165 atoms): 1,514 s on 32 vCPUs (Intel Xeon).", "r²SCAN+rVV10 single point, with a search for lower electronic states (165 atoms): 1,064 s on 32 vCPUs (Intel Xeon)."]}